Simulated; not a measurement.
{"formula": "Sc2MnGeSi", "space_group": "C2/m", "property": "magnetic ordering temperature, exchange couplings and magnons", "method": {"name": "r²SCAN linear response, with a classical Monte Carlo", "program": "The DFT code and UppASD 6.0.2"}, "notes": ["These values belong to the calculated collinear order, which may well not be the real one, and another order would have others.", "The spins are turned slightly, with all the electrons free to relax, and the energy is mapped on E = −Σ J e·e over pairs of unit vectors, so a positive J favours parallel spins.", "The Curie–Weiss temperature is much rougher than an ordering temperature, and can have the wrong sign where couplings compete.", "A coupling's neighbours are the number of such pairs that an atom of its first site has, on average.", "An element's sites are numbered as they come in the structure.", "The remaining notes are on the crystal's structure and ground state.", "r²SCAN can give a metal moments that are too large, or that the real one lacks, and can choose the wrong order."], "caution": "Some of these results are doubtful; see the notes after them.", "structure": {"cell": {"a": 10.276, "b": 4.02, "c": 9.605, "beta": 117.9}, "sites": [["Sc", "4i", 0.0069, 0, 0.1747], ["Sc", "4i", 0.1846, 0, 0.6109], ["Mn", "4i", 0.2746, 0, 0.1295], ["Ge", "4i", 0.4764, 0, 0.6183], ["Si", "4i", 0.3662, 0, 0.934]], "relaxed_in": "r²SCAN", "starting_structure": "a calculated one from the Open Quantum Materials Database"}, "values": {"neel_temperature_K": 632, "mean_field_temperature_K": 887, "curie_weiss_temperature_K": -18, "model_keeps_the_order": true, "magnon_bandwidth_meV": 245, "fastest_magnon_speed_km_per_s": 63, "mean_spins_with_what_they_induce_μB": {"Mn": 2.81}, "chief_couplings": [{"pair": "Mn–Mn", "distance_Å": 3.05, "neighbours": 2, "spins": "opposed", "J_meV": -9.7}, {"pair": "Mn–Mn", "distance_Å": 4.02, "neighbours": 2, "spins": "parallel", "J_meV": 48.4}, {"pair": "Mn–Mn", "distance_Å": 4.99, "neighbours": 1, "spins": "opposed", "J_meV": -12.1}, {"pair": "Mn–Mn", "distance_Å": 5.52, "neighbours": 4, "spins": "parallel", "J_meV": 13.3}, {"pair": "Mn–Mn", "distance_Å": 6.2, "neighbours": 1, "spins": "opposed", "J_meV": -11.2}, {"pair": "Mn–Mn", "distance_Å": 6.41, "neighbours": 2, "spins": "opposed", "J_meV": -16.3}, {"pair": "Mn–Mn", "distance_Å": 6.42, "neighbours": 1, "spins": "opposed", "J_meV": -35.2}]}, "ground_state": {"method": "r²SCAN", "program": "dft", "energy_above_hull_meV_per_atom": 0, "magnetic_order": "antiferromagnetic"}, "notes_on_the_results": {"notes": ["In this calculation it is a metal. The moment on Sc2 (0.25 μB) counts as induced, and not as a spin. Induced moments are by Hirshfeld's partitioning.", "All of one atom's couplings add up to: Mn +229 meV. In such a sum each counts as positive where it favours this order. The model fades them out between 12 and 24 Å, and each sum is of the faded ones, though the chief couplings are given whole. In the model, parallel spins lie 117 meV per spin above this order, with the structure held.", "In the model this order is stable against every small turn, so no spiral, canting or other order lies lower.", "The magnons are from linear spin-wave theory without anisotropy. The long waves' speed in the slowest direction couldn't be settled. The higher magnons would be broadened by the electrons' spin flips.", "The response is on a k-mesh of 675 points, with a smearing of 0.1 eV.", "A metal's distant couplings converge slowly. In our test on 142 metals of up to 16 atoms, by the force theorem, a k-mesh 1.5 times as fine, with the couplings faded out by 36 Å, changed the mean-field temperature by a median 1%. It changed those stiffnesses and magnon speeds that we would give as values by a median 3%, and one in ten by over 14%, and it reversed the order's stability against small turns in 9 of the metals."]}, "run_times": {"this_property": ["r²SCAN single point (10 atoms, 100 k-points, spin-polarised, light settings): 21 s on 4 vCPUs (AMD EPYC).", "r²SCAN single point with exchange couplings (10 atoms, 675 k-points, spin-polarised): 13 min on 16 vCPUs (Intel Xeon).", "UppASD, classical Heisenberg Monte Carlo temperature scan with the model's ground state and spin waves (2 spins and 671 couplings per cell, supercells of some thousands of spins): 5.6 min on 2 vCPUs (AMD EPYC).", "Together these used 3.7 vCPU-hours."]}}